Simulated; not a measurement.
{"formula": "Ni3Ge4", "space_group": "C2/m", "property": "electron–phonon coupling and superconductivity", "method": {"name": "Harmonic phonons and their coupling to the electrons by linear response in r²SCAN, without spin–orbit coupling, and then the isotropic Eliashberg equations, with an assumed μ* of 0.13, the conventional value (arXiv:cond-mat/9604124), which we take at the phonons' root mean square energy", "program": "dft", "known_error": "In our tests on 39 superconductors it gave 0.3 to 5.5 times the measured transition temperature, and typically 1.3 times, on 20 its λ was typically 1.5 times the value inferred from experiment, and a few metals that hardly superconduct, or don't, got transitions of up to 12 K."}, "notes": ["The mesh of phonons stands for a supercell 11 Å wide. The electrons' smearing of 0.4 eV, with which the phonons were calculated, can hide a weak charge-density wave. For the sums over the Fermi surface, the phonons and their coupling were interpolated onto a much denser mesh.", "With an eighth of the points on the mesh for the Fermi surface, λ comes out within 1%, and the transition within 0.1 K. The full mesh's density of states is within 3% of the converged one. The phonons' own mesh wasn't refined. At q = (0.5, 0.5, 0), q = (0.5, 0.5, −0.5), q = (1, 0, 0) and q = (1, 0, −0.5) in the reciprocal axes of the cell that is given, where a distortion would double the primitive cell, the phonons are merely interpolated, so an instability there could be missed.", "Spin fluctuations are left out, and if they are strong here they would lower the transition, or remove it.", "In our test, V and two compounds of Ni got three to five times their measured transitions, and other crystals that are rich in V, Cr or Ni may too.", "Our own script gets the gap at 0 K, which is Δ and not 2Δ, from the isotropic transition by Mitrović's fit, the coherence length from that gap, and the penetration depth from λ and the plasma energy, as means over directions for a crystal without defects."], "caution": "Some of these results are doubtful; see the notes after them.", "values": {"electron_phonon_coupling_lambda": 0.41, "lambda_by_the_element_that_moves": {"Ni": 0.16, "Ge": 0.25}, "three_lowest_branches_share_of_lambda_percent": 31, "most_strongly_coupled_share_of_the_zone_that_gives_half_of_lambda_percent": 43, "superconducting_temperature_K": 0.35, "superconducting_temperature_at_other_mu_star_K": {"0.10": 0.78, "0.16": 0.12}, "superconducting_temperature_anisotropic_K": 0.45, "superconducting_temperature_by_mcmillans_formula_K": 0.41, "superconducting_temperature_by_allen_and_dynes_formula_K": 0.42, "superconducting_gap_meV": 0.053, "london_penetration_depth_nm": 51, "coherence_length_nm": 1500, "sommerfeld_coefficient_with_phonon_enhancement_mJ_per_K2_per_mol_of_formula_units": 10, "states_of_both_spins_at_fermi_level_per_eV_per_atom": 0.43, "plasma_energy_eV": 4.6, "root_mean_square_fermi_speed_1e6_m_per_s": 0.52, "coupling_weighted_logarithmic_mean_phonon_energy_meV": 15, "coupling_weighted_root_mean_square_phonon_energy_meV": 19, "lambda_times_mean_square_phonon_energy_meV2": 150, "phonon_energy_below_which_half_of_lambda_lies_meV": 17, "highest_phonon_energy_meV": 38}, "structure": {"cell": {"a": 11.206, "b": 3.734, "c": 4.819, "beta": 102.93}, "sites": [["Ni", "2a", 0, 0, 0], ["Ni", "4i", 0.2106, 0, 0.3332], ["Ge", "4i", 0.1776, 0, 0.8207], ["Ge", "4i", 0.4341, 0, 0.6801]], "relaxed_in": "r²SCAN", "starting_structure": "a calculated one from the Alexandria database"}, "ground_state": {"method": "r²SCAN", "program": "dft", "energy_above_hull_meV_per_atom": 37, "magnetic_order": "none"}, "notes_on_the_results": {"notes": ["The anisotropic transition temperature is from equations that let the gap vary over the Fermi surface, and follow the density of states away from the Fermi level. At a quarter of that temperature, the middle 90% of the states at the Fermi level have gaps of 0.040 to 0.086 meV, a spread of 73% of their mean. With a transition under 1 K, that spread is unsure, and isn't among the values."]}, "run_times": {"this_property": ["r²SCAN single point (7 atoms, 100 k-points): 5 s on 4 vCPUs (AMD EPYC).", "r²SCAN single point (7 atoms, 1,024 k-points): 5 s on 16 vCPUs (AMD EPYC).", "r²SCAN relaxation (7 atoms, 420 k-points, 2 steps): 9 s on 16 vCPUs (Intel Xeon).", "r²SCAN DFPT electron–phonon coupling with its ground state, Boltzmann resistivity and Eliashberg equations (7 atoms, 324 k-points, 12-point q-mesh, 6,144-point fine k- and q-mesh): 41 min on 60 vCPUs (AMD EPYC).", "Together these used 41 vCPU-hours."]}}